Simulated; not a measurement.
{"property": "core-level binding energies and their shifts (XPS)", "surface": "Si₀.₅Ge₀.₅(100), with OH on each dimer's Si and H on its Ge, on alternate sides of the row", "species": "NF3 (nitrogen trifluoride), after a reaction on the surface. It is split into F2N (bonded to the surface's Ge) and F (bonded to the surface's Si). Within the adsorbate 1 F–N bond opened. Within the slab 1 Ge–Si bond opened.", "structure_from": "r²SCAN+rVV10 in our DFT code relaxed it, after a search with a learned potential. That search was for the whole adsorbate and met this product on the way, so other products may lie lower, and the barrier to it wasn't calculated. In that functional it lies at -3.52 eV from the clean slab and the free adsorbate.", "series": ["Core levels of the products of the adsorption of fluorinating gases on Si₀.₅Ge₀.₅(100), with OH on each dimer's Si and H on its Ge, on alternate sides of the row, changing the gas", "Core levels of the products of the adsorption of the compounds MF3 on Si₀.₅Ge₀.₅(100), with OH on each dimer's Si and H on its Ge, on alternate sides of the row, changing the central atom M", "Core levels of the products of the adsorption of NF3 on the hydroxylated (100) faces of Si and Ge, changing the share of Ge", "Core levels of the products of the adsorption of NF3 on Si₀.₅Ge₀.₅(100), changing how the surface is ended"], "slab": "The slab was cut from the bulk crystal, with 7 atomic layers and an H-capped back. The lowest 2 layers and their H are held. The best arrangements from annealing with the learned potential PET-MAD-S were at most 0.01 eV lower in DFT. Here its cell has 28 Si, 28 Ge, 24 H, 4 O, N and 3 F in all, on 1.22 nm², which makes 0.82 of the added species per nm². The alloy is one random arrangement, with each layer half Ge and every dimer Si–Ge, whereas Ge gathers at a real face.", "definition": "A binding energy is the energy that takes one electron out of that atom's core shell, with the other electrons relaxed and the nuclei held, as in the main line of an X-ray photoelectron spectrum (XPS). It counts from the clean face's vacuum level, with the substrate's own lines held where they are on the clean face, as spectra are aligned in practice. A measured spectrum counts from the sample's Fermi level, and so lies several eV lower, so it's the distances between the lines here, the substrate's included, that compare with one. A shift is this line less the other, so that a positive one is a higher binding energy. Its initial-state part is the change in the depth of the shell's Kohn–Sham level without a hole, and its final-state part is the rest, which is negative where the hole is better screened. Satellites, multiplets and vibrations are left out.", "method": "Plane-wave PAW DFT in VASP 6.6.1, in r²SCAN, HSE06 and PBEsol, all on that one structure, with a cutoff of 450 eV, real-space projectors, Gaussian smearing of 0.05 eV, a shifted 2×2 mesh, and the Coulomb kernel cut off across the vacuum. The PAW files are Si_GW, Ge_d, H, O, N_GW and F. Each energy is the difference of two self-consistent total energies, with and without the hole (ΔSCF). The hole is spherical and has no spin, and the rest of the core is frozen. The runs have no spin. The electron leaves the slab. Our own classical correction turns the thin slab, with a hole in every cell, into a thick solid with one hole. It treats the hole as a charge in a layered dielectric (after Komsa and Pasquarello, Phys. Rev. Lett. 110, 095505, 2013), whose permittivity is the slab's own answer to a field in r²SCAN. With a hole the bands' fillings are held, with few or no empty bands, so VASP's warnings of too few bands and of their order are expected. The energy is minimised until a step gains under 3 meV, or for at most 16 steps (twice, if those still gain over 30), in PBEsol from the ground state's orbitals, and then in each other functional from the last one's. That aims at the state which grows out of the ground state, though where the hole pulls an empty level down, electrons can drift into it. Ge's 3d shell is in the valence, so a hole in its 3p shell stands in for one in 3d. HSE06 took one point of that mesh, plus r²SCAN's change from there to the whole mesh. Charges are Bader's, from critic2, and count the hole's own. They're only a rough guide to a shift, since a hole makes its atom's basin swell, and the border between two atoms of one element moves easily. So a species' gain of Bader electrons overstates what the hole draws from the slab, most of all where its atom is bonded to the surface. A bond here is a distance within about 0.4 Å of the sum of two covalent radii.", "scale": "The calculation gives only differences, so each functional is made to match one measured line of each element, which no shift depends on: F 1s at 694.31 eV in HF gas (as given by Beach, 1985); N 1s at 405.52 eV in NH3 gas (as given by Jana and Herbert, 2023); Ge 3d5/2 at 36.85 eV in GeH4 gas (our estimate from the unresolved doublet's 36.9 eV in Perry and Jolly, 1973, on a later calibration); Si 2p3/2 at 107.1 eV in SiH4 gas (our estimate from the 107.3 eV that Ozaki et al., 2016 give for Si 2p, which we take for the doublet's centre).", "known_errors": "Our lab check was on bare and ended faces of Si, Ge, diamond and SiC, small organic molecules on Si and Ge, and bare III–V faces. r²SCAN missed 31 measured shifts between two lines of one element in one sample by 0.12 eV on average, or 25% of their mean size (HSE06 by 0.12 eV and PBEsol by 0.14 eV), and by 0.6 at most, and had the right sign in 24 of the 25 of 0.2 eV or more. It missed 6 distances between lines of unlike elements by 0.17 eV on average, or 0.06% (HSE06 by 0.16 eV and PBEsol by 0.24 eV), and by 0.3 at most. In a change of those from one species or surface to another it missed by 0.23 eV, or 25% of the changes' mean size. That met our own marks. On the molecules by which we chose the PAW files, r²SCAN's shifts differed on average from those of all-electron PySCF, whose whole core relaxes, by 0.03 eV for F (3%; 8 molecules; 0.01 eV in the final-state part alone), 0.04 eV for N (1%; 8 molecules; 0.02 eV in the final-state part alone), 0.04 eV for Ge (1%; 5 molecules; 0.10 eV in the final-state part alone) and 0.18 eV for Si (7%; 6 molecules; 0.11 eV in the final-state part alone). In tests on a few insulators and semiconductors, a line moved by 0.03 eV on average and 0.16 at most with the holes twice as far apart, at the same coverage (21 holes, in PBEsol); by 0.03 eV on average and 0.10 at most with a thicker slab (9 holes, in PBEsol); by 0.01 eV on average and 0.08 at most with a finer k-mesh (15 holes, in PBEsol); by 0.03 eV on average and 0.13 at most with a cutoff of 600 eV and exact projectors (9 holes, in r²SCAN). Between our thin slabs of one compound, the distance of the substrate's own lines from each other varies by up to about 0.4 eV (0.7 in SrTiO₃). No shift of a surface species from a free molecule was checked against measurements, and such a one also has the error of the face's vacuum level. The lines are for this coverage, and include the field of the species in the other cells. In three PBEsol tests outside metals, a quarter of the coverage moved a line by 0.14 to 0.37 eV, or 14 to 27% of the species' change to the vacuum level. A line also depends on its structure: bonds 0.02 Å shorter moved one molecule's Hf 4f by 0.22 eV.", "substrate": {"about": "Its own lines are of a hole on one atom near the clean slab's middle, which is only 6 Å under its outermost atoms, moved by their initial-state shifts to the mean of that element's atoms there.", "binding_energy_eV": {"Si 2p3/2": {"r²SCAN": 103.64, "HSE06": 103.74, "PBEsol": 103.76}, "Ge 3d5/2": {"r²SCAN": 33.32, "HSE06": 33.42, "PBEsol": 33.37}}, "standard_deviation_of_those_atoms'_levels_in_r²SCAN_eV": {"Si": 0.15, "Ge": 0.1}, "electronic_permittivity_in_the_slab's_middle_in_r²SCAN": 12.2, "change_of_the_vacuum_level_from_the_clean_face's_in_r²SCAN_eV": 0.62}, "lines": [{"line": "F 1s", "atom": "F1", "which_is": "F, bonded to Si of the surface", "atoms_like_it_with_itself": 1, "bond_lengths_ang": {"surface Si": [1.61]}, "height_over_the_clean_face's_outermost_heavy_atom_ang": -0.7, "binding_energy_eV": {"r²SCAN": 690.1, "HSE06": 690.01, "PBEsol": 689.99}, "shifts": [{"from": "free NF3's F bonded to N", "eV": {"r²SCAN": -4.7, "HSE06": -4.85, "PBEsol": -4.78}, "initial-state_part_in_r²SCAN_eV": -2.58, "final-state_part_in_r²SCAN_eV": -2.12}], "in_r²SCAN": {"bader_charge_without_and_with_the_hole_e": [-0.87, -0.06], "species'_gain_of_bader_electrons_with_the_hole": 0.19, "correction_for_the_hole's_images_already_included_eV": 2.41}}, {"line": "N 1s", "atom": "N2", "which_is": "N in F2N, bonded to 2 F, and to Ge of the surface", "atoms_like_it_with_itself": 1, "bond_lengths_ang": {"F": [1.43, 1.44], "surface Ge": [2.0]}, "height_over_the_clean_face's_outermost_heavy_atom_ang": 0.4, "doubt": "Its energy was slow to settle, probably as electrons drifted into a level that the hole pulls down. So every functional's value may include some or all of that transfer, and a measured line may be split, or lie higher. ", "binding_energy_eV": {"r²SCAN": 406.22, "HSE06": 406.6, "PBEsol": 406.27}, "shifts": [{"from": "free NF3's N bonded to 3 F", "eV": {"r²SCAN": -7.99, "HSE06": -7.92, "PBEsol": -7.86}, "initial-state_part_in_r²SCAN_eV": -4.16, "final-state_part_in_r²SCAN_eV": -3.83}], "in_r²SCAN": {"bader_charge_without_and_with_the_hole_e": [0.18, 0.06], "species'_gain_of_bader_electrons_with_the_hole": 0.62, "correction_for_the_hole's_images_already_included_eV": 2.44}}, {"line": "F 1s", "atom": "F3", "which_is": "F in F2N, bonded to N", "atoms_like_it_with_itself": 2, "bond_lengths_ang": {"N": [1.44]}, "hydrogen_bonds": ["accepted from O, 2.09 Å from the H"], "height_over_the_clean_face's_outermost_heavy_atom_ang": 0.7, "doubt": "Its energy was slow to settle, probably as electrons drifted into a level that the hole pulls down. So every functional's value may include some or all of that transfer, and a measured line may be split, or lie higher. ", "binding_energy_eV": {"r²SCAN": 690.28, "HSE06": 690.32, "PBEsol": 690.34}, "shifts": [{"from": "free NF3's F bonded to N", "eV": {"r²SCAN": -4.51, "HSE06": -4.53, "PBEsol": -4.43}, "initial-state_part_in_r²SCAN_eV": -1.62, "final-state_part_in_r²SCAN_eV": -2.89}], "in_r²SCAN": {"bader_charge_without_and_with_the_hole_e": [-0.39, 0.13], "species'_gain_of_bader_electrons_with_the_hole": 0.44, "range_of_the_like_atoms'_initial-state_shifts_from_this_one_eV": [0.0, 0.06], "correction_for_the_hole's_images_already_included_eV": 2.57}}, {"line": "Ge 3d5/2", "atom": "Ge4", "which_is": "surface Ge bonded to H, Si and Ge, and to N of the species", "atoms_like_it_with_itself": 1, "bond_lengths_ang": {"H": [1.55], "Si": [2.39], "Ge": [2.43], "species N": [2.0]}, "height_over_the_clean_face's_outermost_heavy_atom_ang": -1.6, "binding_energy_eV": {"r²SCAN": 34.12, "HSE06": 34.27, "PBEsol": 34.08}, "shifts": [{"from": "the substrate's own line", "eV": {"r²SCAN": 0.8, "HSE06": 0.85, "PBEsol": 0.71}, "initial-state_part_in_r²SCAN_eV": 0.46, "final-state_part_in_r²SCAN_eV": 0.34}], "in_r²SCAN": {"bader_charge_without_and_with_the_hole_e": [0.59, 0.35], "correction_for_the_hole's_images_already_included_eV": 2.33}}, {"line": "Si 2p3/2", "atom": "Si5", "which_is": "surface Si bonded to O and 2 Si, and to F of the species", "atoms_like_it_with_itself": 1, "bond_lengths_ang": {"O": [1.64], "Si": [2.34, 2.35], "species F": [1.61]}, "height_over_the_clean_face's_outermost_heavy_atom_ang": -1.5, "binding_energy_eV": {"r²SCAN": 105.43, "HSE06": 105.52, "PBEsol": 105.34}, "shifts": [{"from": "the substrate's own line", "eV": {"r²SCAN": 1.79, "HSE06": 1.78, "PBEsol": 1.58}, "initial-state_part_in_r²SCAN_eV": 0.86, "final-state_part_in_r²SCAN_eV": 0.93}], "in_r²SCAN": {"bader_charge_without_and_with_the_hole_e": [1.55, 0.87], "correction_for_the_hole's_images_already_included_eV": 2.29}}], "agreement_of_the_functionals": {"shifts_whose_sign_they_agree_on": 5, "shifts_whose_sign_they_disagree_on": 0, "their_mean_span": "0.15 eV, or 4% of the shifts' mean size"}, "clean_face's_top_atoms'_binding_energies_in_r²SCAN_eV": ["Si bonded to O and 3 Ge, 1.5 Å deep: 104.56", "Ge bonded to H, 2 Ge and Si, 1.5 Å deep: 33.49", "Si bonded to O, Si and 2 Ge, 1.6 Å deep: 104.53", "Si bonded to O, 2 Si and Ge, 1.6 Å deep: 104.51", "Ge bonded to H, 2 Si and Ge, 1.6 Å deep: 33.48", "Ge bonded to H and 3 Si, 1.6 Å deep: 33.52", "Ge bonded to Si and 3 Ge, 2.7 Å deep: 33.27"], "structure": {"about": "In Å, with z along the outward normal. The atoms with lines are numbered, and the rest of the species and the slab's nearest atoms follow.", "cell_ang": [[11.067, 0.0, 0.0], [0.0, 11.067, 0.0], [0.0, 0.0, 22.0]], "atoms": ["F1 0.00 0.00 0.00", "N2 1.77 -1.70 1.04", "F3 0.60 -2.46 1.38", "Ge4 2.02 -2.08 -0.92", "Si5 -1.00 0.91 -0.89", "F 2.80 -2.50 1.63", "H 3.10 -3.18 -0.78", "O -1.95 1.79 0.12", "H -0.64 -4.14 1.21", "H 4.13 -4.02 0.94", "H -1.59 2.57 0.55", "Si -2.40 -0.52 -2.09", "Si 0.41 2.27 -2.20", "Si 3.12 -0.38 -2.18", "Ge 0.24 -3.23 -2.09", "O -1.20 -4.70 0.67", "O 4.76 -4.72 0.73", "Si -1.58 -4.13 -0.83", "Si 4.55 -1.83 -3.41"]}, "run_times": ["the ground state of a slab in VASP, in PBEsol and then r²SCAN, with its answer to a field (88 atoms): 884 s on 16 vCPUs (AMD EPYC).", "the ground state of a slab in VASP, in PBEsol and then r²SCAN and then HSE06 (88 atoms): 1,357 s on 16 vCPUs (AMD EPYC).", "a core hole of a slab in VASP, in PBEsol and then r²SCAN, 5 runs (88 atoms): 351 to 700 s each on 16 vCPUs (AMD EPYC, Intel Xeon).", "a core hole of a slab in VASP, in PBEsol and then r²SCAN and then HSE06, 5 runs (88 atoms): 808 to 1,578 s each on 16 vCPUs (AMD EPYC, Intel Xeon)."]}